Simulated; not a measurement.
{"formula": "C5H4CdN2O5", "space_group": "P2_1/c", "property": "spin–orbit splittings at the band edges", "method": {"name": "r²SCAN with spin–orbit coupling", "program": "dft", "known_error": "In our tests on 11 semiconductors with no atom heavier than tellurium, r²SCAN's split-off energies were typically 5% under the measured ones (in Carrier and Wei, arXiv:cond-mat/0403409), while its gaps are usually too narrow, and its spin splittings have had only one test against measurement (Sakano et al., arXiv:1205.3005)."}, "notes": ["The bands, and so the gap, were made self-consistent with spin–orbit coupling, with no atom moved.", "The crystal has an inversion, which with time reversal keeps every level twofold, so no band's spins are split.", "The remaining notes are on the crystal's structure and ground state.", "The gap in r²SCAN+rVV10 is typically 20 to 30% too narrow, by our tests."], "values": {"r²SCAN_gap_without_the_coupling_eV": 3.32, "r²SCAN_gap_with_the_coupling_eV": 3.32, "valence_top_at": "Γ", "conduction_bottom_at": "Γ", "valence_spin_splitting_meV": 0, "valence_spin_splitting_coefficient_α_eV_Å": 0, "conduction_spin_splitting_meV": 0, "conduction_spin_splitting_coefficient_α_eV_Å": 0}, "structure": {"cell": {"a": 6.275, "b": 9.92, "c": 10.862, "beta": 109.76}, "sites": [["Cd", "4e", 0.0557, 0.0693, 0.1684], ["C", "4e", 0.0872, 0.2186, 0.8958], ["C", "4e", 0.1874, 0.1544, 0.4618], ["C", "4e", 0.2378, 0.5617, 0.9625], ["C", "4e", 0.3102, 0.1176, 0.5895], ["C", "4e", 0.4264, 0.1887, 0.7141], ["O", "4e", 0.0155, 0.2176, 0.7737], ["O", "4e", 0.0721, 0.1164, 0.9636], ["O", "4e", 0.3187, 0.6271, 0.4331], ["O", "4e", 0.4082, 0.1833, 0.2164], ["O", "4e", 0.458, 0.6166, 0.6931], ["N", "4e", 0.1471, 0.0409, 0.3849], ["N", "4e", 0.3367, 0.5193, 0.0855], ["H", "4e", 0.2368, 0.6655, 0.9322], ["H", "4e", 0.3848, 0.6214, 0.5291], ["H", "4e", 0.4379, 0.6206, 0.3949], ["H", "4e", 0.4269, 0.5804, 0.1635]], "relaxed_in": "r²SCAN+rVV10", "starting_structure": "a measured one from the Crystallography Open Database"}, "ground_state": {"method": "r²SCAN+rVV10", "program": "dft", "energy_above_hull_meV_per_atom": 119, "magnetic_order": "none"}, "notes_on_the_results": {"notes": ["Without the coupling, neither edge is a threefold level that lies clear of the other bands, so no split-off energy is given."]}, "run_times": {"this_property": ["r²SCAN single point, 2 runs (68 atoms): 10 s (20 k-points) and 21 s (60 k-points) on 16 vCPUs (AMD EPYC).", "r²SCAN single point with band energies, 2 runs (68 atoms, 20 k-points): 13 s (bands at 6 k-points) and 27 s (bands at 57 k-points) on 16 vCPUs (AMD EPYC).", "r²SCAN+SOC single point with band energies (68 atoms, 20 k-points, with a search for the band edges over many further k-points): 57 s on 16 vCPUs (AMD EPYC).", "Together these used 34 vCPU-minutes."]}}